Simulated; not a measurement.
{"formula": "PbWO4", "space_group": "I4_1/a", "property": "the electronic and static permittivities, Born charges and optical vibrations at Γ", "method": {"name": "the dielectric response, starting from the crystal as relaxed in revPBE", "program": "our DFT code", "run_in": "revPBE", "as_run": ["Our DFT code calculated the response to a field and the vibrations at Γ by perturbation theory in revPBE, for the relaxed crystal."], "by_quantity": ["birefringence: revPBE, of the electrons alone, at long wavelengths; in size", "refractive index: revPBE, of the electrons alone, at long wavelengths"], "in_general": "Perturbation theory gives the electronic permittivity and, except in most magnets, the Born charges. Where it can't take the ground state's functional, another stands in. Harmonic vibrations give the ions' part. Against measurements, r²SCAN's electronic permittivity was typically 5% off (HSE06's 2%), at worst 31% high or 66% low, and the top frequency 3%. Across 120 crystals, r²SCAN's static permittivity was typically 4% off below 20, and 21% above. Our DFT code gives the electrons' response and force constants. A repeat uses VASP. Our own scripts take slopes where runs give only forces or Berry phases, impose symmetry and sum rules, find the modes, and apply Gonze and Lee's formulas."}, "notes": ["Our DFT code calculated the response to a field and the vibrations at Γ by perturbation theory in revPBE, for the relaxed crystal."], "values": {"electronic_permittivity": 4.55, "static_permittivity": 56.8, "refractive_index": 2.133, "birefringence": 0.062, "lowest_optical_vibration_at_Γ_in_cm⁻¹": 30, "highest_vibration_at_Γ_without_the_longitudinal_shift_in_cm⁻¹": 882, "highest_vibration_at_Γ_with_the_longitudinal_shift_in_cm⁻¹": 882}, "structure": {"origin_choice": 2, "cell": {"a": 5.591, "c": 12.489}, "sites": [["Pb", "4a", 0, 0.25, 0.125], ["W", "4b", 0, 0.25, 0.625], ["O", "16f", 0.1333, 0.0165, 0.7047]], "relaxed_in": "revPBE", "starting_structure": "a measured one from the Crystallography Open Database"}, "notes_on_the_results": {"notes": ["Electronic permittivity ε∞, with the ions held: 4.64 in the plane of a and b and 4.37 along c, with a mean of 4.55. Well below the gap and above the vibrations, the mean gives a refractive index of 2.133, and the birefringence is 0.062, with the lower index for a field along c.", "Born charges in e, as means over directions: Pb +3.80, W +4.48, O −2.07 (principal values −3.92, −1.45 and −0.83).", "Static permittivity, with the ions free and the cell held: 43.1 in the plane of a and b and 84.2 along c, with a mean of 56.8. Of the 52.3 that the ions add to the mean, 25.8 comes from the vibration at 30 cm⁻¹ (kinetic energy 54% Pb, 34% W and 11% O) and 24.0 from that at 49 cm⁻¹ (47% Pb, 30% W and 23% O). The polar vibrations' mean frequency, weighted by what each adds and taken over inverse squares, is 37 cm⁻¹.", "Optical vibrations at Γ, without the longitudinal shift, run from 30 to 882 cm⁻¹, and number 33. The lowest one's kinetic energy is 54% Pb, 34% W and 11% O, and the highest one's 100% O. With the field that a long polar wave brings, the polar vibrations reach 846 cm⁻¹ at most, so the highest frequency is still the 882 of one that isn't polar."]}, "run_times": {"this_calculation": ["Our DFT code, revPBE DFPT Γ-point phonons, permittivity and Born charges with their ground state (12 atoms, 4×4×4 k-mesh, 4×4×4 k-mesh for the field's response in a reduced basis): 52 s on 16 vCPUs (AMD EPYC)."]}}